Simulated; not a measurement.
{"formula": "C8H5F", "space_group": "P2_1", "property": "Bader charges", "method": {"name": "r²SCAN+rVV10, with Bader's analysis of an all-electron density by linearised augmented plane waves (LAPW), on the structure that was relaxed by PAW", "program": "dft", "known_error": "We give no figure for the error by LAPW, which is used since the crystal has a C–C bond under 1.3 Å. How the electrons of a short C–C bond, triple or double, are divided between its two carbons is sensitive to the method and the basis, so those carbons' own charges are less sure than an element's mean."}, "notes": ["Sites are numbered by element in the order of the structure's list, and are given only where an element's atoms differ by 0.05 e or more.", "A Bader charge is not an oxidation state: in a salt it's usually smaller, and in an alloy it also counts how the atoms share the space.", "Our own script averages the atoms' charges, and gives any maximum of the density on a bond between two like atoms of a non-metal or metalloid to those atoms.", "The remaining notes are on the crystal's structure and ground state.", "In a crystal of molecules, the gap in r²SCAN+rVV10 was typically 35 to 45% narrower than by G₀W₀ in our tests."], "structure": {"cell": {"a": 6.962, "b": 5.862, "c": 7.206, "beta": 104.1}, "sites": [["C", "2a", -0.0068, 0, 0.3496], ["C", "2a", 0.1112, 0.8675, 0.3128], ["C", "2a", 0.1859, 0.5032, 0.1805], ["C", "2a", 0.2493, 0.7111, 0.2702], ["C", "2a", 0.3139, 0.3473, 0.132], ["C", "2a", 0.4155, 0.1025, 0.7335], ["C", "2a", 0.4535, 0.7573, 0.3137], ["C", "2a", 0.4851, 0.8988, 0.825], ["H", "2a", 0.1048, 0.6231, 0.6155], ["H", "2a", 0.2552, 0.1906, 0.0613], ["H", "2a", 0.2591, 0.1418, 0.6999], ["H", "2a", 0.3834, 0.7792, 0.8654], ["H", "2a", 0.5057, 0.9168, 0.3843], ["F", "2a", 0.009, 0.9551, 0.8608]], "relaxed_in": "r²SCAN+rVV10", "starting_structure": "a measured one from the Crystallography Open Database"}, "values": {"mean_charges_e": {"C": 0.03, "H": 0.08, "F": -0.69}, "charges_of_unlike_sites_e": {"C1": 0.04, "C2": -0.37, "C3": 0.52, "C4": 0.08, "C5": 0.02, "C6": -0.01, "C7": -0.01, "C8": -0.01, "H1": 0.18, "H2": 0.08, "H3": 0.06, "H4": 0.04, "H5": 0.05}, "mean_basin_volumes_Å3": {"C": 12.0, "H": 6.3, "F": 15.0}}, "ground_state": {"method": "r²SCAN+rVV10", "program": "dft", "energy_above_hull_meV_per_atom": 354, "magnetic_order": "none"}, "notes_on_the_results": {"notes": ["The remaining notes are on the crystal's structure and ground state.", "Its volume ends 6% smaller than in the measured structure from which it began. The calculation leaves out thermal and zero-point expansion."]}, "run_times": {"this_property": ["r²SCAN+rVV10 all-electron LAPW single point with Bader charges (28 atoms, 150 k-points): 1.9 min on 16 vCPUs (Intel Xeon)."]}}